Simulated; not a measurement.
{"formula": "Dy(IO3)3", "space_group": "P2_1/c", "property": "point defect", "of": {"defect": "Mg on Dy's site"}, "method": {"name": "r²SCAN supercell at one k-point, searched from several starting structures in PBEsol, corrected for its size, and set against HSE06's band edges", "program": "VASP 6.6.1, with our DFT code for the band edges and the permittivity, and pydefect 0.10.1 for the correction", "known_error": "Twenty-four acceptors' levels were 0.26 eV from measured ones on average, and mostly too deep, and localised holes were up to 0.8 eV too deep; formation energies were 0.5 eV off for Schottky and Frenkel pairs, nearly all in halides, and a like calculation of neutral oxygen vacancies was 0.8 eV off."}, "notes": ["Charges from +3 to −1 were calculated, in a supercell of 104 atoms whose images lie 11.1 Å apart. There, at one mean-value k-point, away from Γ, VASP relaxed 20 defect structures with PBEsol, and then, with r²SCAN, the best at each charge that the defect held. A relaxation stops, often at its first step in the second functional, once it is predicted to gain under 4 meV more in the first or 8 meV in the second, and that gain is counted. One that runs out of steps may have up to 50 meV left. The size correction (after Kumagai and Oba) uses a static permittivity of 8.3 to 9.8 by axis.", "The remaining notes are on the crystal's structure and ground state.", "Dy is calculated as trivalent, with its 4f electrons held in the core, so their moment and levels are left out. Its PAW file is pslibrary's, regenerated with an added f projector that was set by agreement with VASP.", "The gap in r²SCAN is usually too narrow, but the 4f levels that are left out, above all Pr's and Tb's, can really lie inside a wide gap, and make the real one narrower still.", "The ground state's values with spin–orbit coupling are our DFT code's without it, plus the changes that VASP finds in r²SCAN, since our DFT code can't add it with our PAW files that hold 4f electrons in the core."], "caution": "Some of these results are doubtful; see the notes after them.", "structure": {"cell": {"a": 7.072, "b": 8.544, "c": 13.354, "beta": 99.3}, "sites": [["Dy", "4e", 0.17, 0.2426, 0.1452], ["I", "4e", 0.1641, 0.704, 0.1107], ["I", "4e", 0.2683, 0.025, 0.8894], ["I", "4e", 0.3298, 0.5448, 0.8558], ["O", "4e", 0.0206, 0.5268, 0.3893], ["O", "4e", 0.0313, 0.167, 0.4915], ["O", "4e", 0.1503, 0.6971, 0.8233], ["O", "4e", 0.1489, 0.5236, 0.1807], ["O", "4e", 0.2217, 0.2119, 0.8234], ["O", "4e", 0.3221, 0.0847, 0.0201], ["O", "4e", 0.3369, 0.0307, 0.2296], ["O", "4e", 0.3664, 0.6633, 0.0474], ["O", "4e", 0.4675, 0.1716, 0.6399]], "relaxed_in": "r²SCAN", "starting_structure": "a calculated one from the Materials Project"}, "values": {"host_band_gap_eV": 4.9, "stable_charges": [0, -1], "further_charges_may_be_stable": true, "transition_levels": [{"charges": "0/-1", "above_valence_band_eV": 1.28, "below_conduction_band_eV": 3.62, "kind": "hole localised at the defect"}], "formation_energy_with_fermi_level_at_valence_band_top_eV": {"0": 2.22, "-1": 3.5}, "formation_energy_with_fermi_level_in_mid_gap_eV": 1.05, "growth_for_these_energies": {"chemical_potentials_from_elements_at_0_K_eV": {"Mg": -6.31, "Dy": -10.07}, "in_equilibrium_with": ["I₂ gas at 1000 K and 1 bar", "solid DyO(IO₃) (structure by analogy)", "solid Mg(IO₃)₂ from the Materials Project"]}, "unpaired_electrons_outside_4f_shells": {"0": 1, "-1": 0}, "capture_of_a_carrier": {"charge_before": 0, "captures": "electron", "zero_phonon_line_eV": 3.62, "relaxation_energy_eV": 1.49, "mean_phonon_energy_meV": 45, "huang_rhys_factor": 33.2, "classical_barrier_to_nonradiative_capture_eV": 0.76, "emission_peak_if_radiative_eV": 2.13, "emission_width_at_300_K_eV": 0.73}}, "ground_state": {"method": "r²SCAN", "program": "our DFT code", "energy_above_hull_meV_per_atom": 0, "magnetic_order_without_4f_moments": "none"}, "notes_on_the_results": {"notes": ["Aligned by the mean electrostatic potential, HSE06's valence-band top lies 0.59 eV below r²SCAN's, and its conduction-band bottom 0.37 eV above r²SCAN's, whose gap is 3.94 eV with the supercell's settings. These values leave out spin–orbit coupling, which narrows the ground state's gap by 0.05 eV. The 4f electrons of Dy are held in the core, so any band edge, level or trapping that they would bring is left out. Unless it is said below, a deep level stays put while those edges move, so its depth changes by that edge's shift.", "At the level (0/−1) the hole is localised on a pair of O that were 2.71 Å apart. Its energy is taken from the orbital that it empties, in the distorted cell with that orbital filled, since r²SCAN would spread it out, and moves with the valence-band top from r²SCAN to HSE06. It isn't known whether the defect can turn positive, since no starting structure put a second hole into the first one's distortion.", "At a charge of −1, it has 5 O at 2.02 to 2.11 Å, where Dy had 8 O at 2.24 to 2.52 Å (of which 3 O are now 2.97 to 3.27 Å away), and lies 0.7 Å off the site. At a charge of 0 the defect has the localised hole. It is shared by two O, which close from 2.71 to 2.35 Å and hold 54% and 37% of its orbital.", "By these energies the crystal can't form from I₂ and O₂ at 1000 K and 1 bar (−1.06 eV for I and −1.10 eV for O), so the growth that needs the least of those gases is taken, whether or not it is the best. The competing phases have Dy only as trivalent, so a real phase with another valence could raise the defect's least cost.", "At a charge of 0 the defect can capture an electron from the conduction-band bottom, which frees 3.62 eV. The atoms then move, by 6.9 amu^½ Å in mass-weighted distance, and give 1.49 eV to phonons, so the emission peaks at 2.13 eV. Of that relaxation, 0.27 eV is the correction for the cell's size, mostly for the ions' polarisation beyond it. The motion and its forces are only those within the cell. By the forces that set off that motion, the phonons' mean energy is 45 meV, and so the Huang–Rhys factor is 33. That makes the band 0.61 eV wide at half its height in the cold, and 0.73 eV at 300 K. The two states' parabolas cross 0.76 eV up, which is the classical barrier to capture without light. Any error in HSE06's gap passes into these energies. Stiff modes rule the phonons' mean energy, so the Huang–Rhys factor is a lower bound. The electron is taken from its band's edge, though by this method it first traps itself in this crystal, by 1.29 eV, which would lower the zero-phonon line by as much. In our tests in GaN, this method's emission peaks were 0.15 to 0.9 eV too low.", "At a charge of +1, r²SCAN's own state would be stable. It is left out, since this method can't put a further hole's energy on the same footing as the trapped first one's, so the defect may well turn positive.", "These further numbers aren't settled. States at a charge of +3, +2 and +1 aren't counted, since this method can't put a further, loosely held hole on the same footing as the trapped first one. If they are counted, then by r²SCAN's own states, at +3, +2, +1, 0 and −1, without the trapped one, (+3/+2) lies 0.03 eV above the valence-band top, (+2/+1) lies 0.30 eV above the valence-band top and (+1/−1) lies 1.09 eV above the valence-band top.", "By this method a hole also traps itself in the perfect crystal, by 0.80 eV, so no more than the rest of its depth binds it to the defect.", "With the Fermi level less than 1.40 eV below the conduction-band bottom its energy is below zero, so it would form until it had pushed the Fermi level back.", "Only the nearest neighbours are listed, so longer bonds may be left out. HSE06 often makes so wide a gap too narrow, by a few tenths of an eV or, in the widest, by over 2 eV, so levels may lie further from one edge or both than is given, and one just inside the true gap may be missed. The edges' error also passes into the formation energies of charged states, and of those with a shallow or localised carrier.", "Another form of this crystal is 5 meV per atom lower, so this one may be unstable to a distortion that this supercell can't hold."]}, "run_times": {"this_property": ["Our DFT code, r²SCAN single point (52 atoms, 18 k-points): 11 s on 16 vCPUs (AMD EPYC).", "Our DFT code, HSE06 single point with band energies (52 atoms, 12 k-points, bands at 3 k-points): 6.0 min on 32 vCPUs (AMD EPYC).", "Our DFT code, r²SCAN single point with band energies (52 atoms, 24 k-points, bands at 4 k-points): 29 s on 16 vCPUs (AMD EPYC).", "Our DFT code, r²SCAN DFPT Γ-point phonons, permittivity and Born charges with their ground state (52 atoms, 18 k-points, 32-point k-mesh for the field's response in a reduced basis): 1.8 h on 16 vCPUs (AMD EPYC).", "pydefect, finite-size charge corrections, 32 runs: 2 to 4 s each on 4 vCPUs, summing to 77 s.", "Its runs, timed or not, include those on the perfect crystal, and any on an element, but not those behind its hull of competing phases."]}}